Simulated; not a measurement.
{"formula": "NbN", "space_group": "Fm-3m", "property": "the elastic constants, and the bulk, shear and Young's moduli, in HSE06", "method": {"name": "small strains in HSE06, starting from the crystal as relaxed in HSE06", "program": "dft", "run_in": "HSE06", "as_run": ["The DFT code strained the relaxed crystal in HSE06. Its stresses are corrected for a coarse k-mesh by runs of r²SCAN. r²SCAN has next to no gap there, so that correction is rough."], "in_general": "The crystal is relaxed in HSE06, with D3 dispersion if its ground state is in HSE06+D3 or has layers, chains or molecules, and strained slightly along each independent direction, in its magnetic order. Each cell's atoms are relaxed on a coarse k-mesh, and r²SCAN's change of stress on a fine one corrects for that, except in magnetic, correlated or nearly gapless insulators. The moduli are Hill's means at 0 K. The DFT code relaxes the crystal and each strained cell's atoms, and gives the stresses. Our own scripts combine them and fit the constants."}, "caution": "Some of these results are doubtful; see the notes after them.", "structure": {"cell": {"a": 4.38}, "sites": [["Nb", "4a", 0, 0, 0], ["N", "4b", 0.5, 0.5, 0.5]], "relaxed_in": "HSE06", "starting_structure": "a measured one from the Crystallography Open Database"}, "values": {"bulk_modulus_in_HSE06_in_GPa": 347, "shear_modulus_in_HSE06_in_GPa": 153, "Young's_modulus_in_HSE06_in_GPa": 399}, "notes_on_the_results": {"notes": ["The DFT code strained the relaxed crystal in HSE06. Its stresses are corrected for a coarse k-mesh by runs of r²SCAN. r²SCAN has next to no gap there, so that correction is rough.", "Elastic constants in GPa (atoms relaxed under strains of about 2%): C₁₁ = 769, C₁₂ = 136, C₄₄ = 89.1.", "A polycrystal, by Hill's mean: bulk modulus 347 GPa, shear modulus 153 GPa, Young's modulus 399 GPa, Poisson's ratio 0.31. The crystal is so anisotropic that the mean is only a rough guide, since Reuss's and Voigt's bounds put the shear modulus between 125 and 180 GPa.", "With 3,375 k-points on the coarse mesh in place of 2,197, the bulk and shear moduli are 347 and 153 GPa, and single strains' stiffnesses move by up to 1%.", "Held at the hybrid's lattice and not its own, and with its atoms relaxed, r²SCAN gives a bulk modulus of 357 GPa and a shear modulus of 140 GPa."], "on_the_method": {"caveats": ["With 3,375 k-points on the coarse mesh in place of 2,197, the bulk and shear moduli are 347 and 153 GPa, and single strains' stiffnesses move by up to 1%."]}}, "run_times": {"this_calculation": ["r²SCAN relaxation in a fixed cell for the elastic constants (2 atoms, 26×26×26 k-mesh, 1 step): 5 s on 4 vCPUs (AMD EPYC).", "r²SCAN relaxation in a fixed cell for the elastic constants, 2 runs (2 atoms, 26×26×26 k-mesh, 1 step): 9 s each on 16 vCPUs (AMD EPYC).", "HSE06 relaxation in a fixed cell for the elastic constants, 2 runs (2 atoms, 13×13×13 k-mesh, 1 step): 34 to 39 s each on 16 vCPUs (AMD EPYC).", "r²SCAN single point for the elastic constants, 6 runs (2 atoms): from 3 s (13×13×13 k-mesh) to 9 s (26×26×26 k-mesh) on 4 vCPUs, summing to 34 s.", "HSE06 single point for the elastic constants, 2 runs (2 atoms, 15×15×15 k-mesh): 70 s to 1.7 min each on 16 vCPUs (AMD EPYC).", "Together these used 72 vCPU-minutes."]}}